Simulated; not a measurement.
{"formula": "Cu3Cr2O8", "space_group": "P-1", "property": "orbital make-up of the electronic states", "method": {"name": "r²SCAN+U (U = 3 eV on Cu and 1 eV on Cr), with Löwdin's projections of the states", "program": "our DFT code", "known_error": "In our tests on eleven compounds of Cr to Ni, VASP's U, which acts on other orbitals than our DFT code's, gave the d states 1 to 9 points more of the valence edge, in one made the lowest empty state another band's, and moved the d states' centre up by up to 0.4 eV and the anion's p down by up to 0.6 in the five where those were compared, while another choice of orbitals often changes a share by 10 to 60% of itself."}, "notes": ["Our DFT code projects the states on free atoms' orbitals, made orthogonal by Löwdin's method, and our own script averages over energy, so counts and shares are approximate.", "A shell's centre is the mean energy of the middle 80% of its filled states, over all its element's atoms, and its marks are the means around their 10% and 90% points. Its count includes its share of the bonds, so a formally empty shell has one too.", "What a shell has below the lowest energy that is counted, as in the 2s bands of N, O and F, is left out, so its count can be short.", "Energies are from the valence-band top, and states are counted down to −12 eV. A shell may have gaps between its marks, so its centre is a mean and needn't be a level. Weight in a distant band can pull a mark far out, and the centre too.", "The U lowers the filled states of the shell that it acts on and raises the empty ones, so these figures depend on its size.", "The shares of the highest filled and the lowest empty state are means over any states that are degenerate with them. Those within 0.3 eV can differ, since a flatter band nearby can outweigh that state.", "The rest of the states lies in shells that aren't named, such as most elements' outer s, or in no orbital, as between the atoms. Most metals' empty p shells aren't projected on, so their neighbours' counts and shares take in part of that weight.", "The remaining notes are on the crystal's structure and ground state.", "In our tests on ten oxides and oxychlorides of divalent Cu, the gap in r²SCAN with a U missed measured ones by 0.4 eV on average, and was from 1.0 too narrow to 0.4 too wide.", "r²SCAN+U can choose the wrong magnetic order, or give one to a crystal that really has none."], "caution": "The crystal's structure or ground state is in some doubt; see the notes after the results.", "values": {"filled_shells": {"Cu 3d": {"electrons_per_atom": 9.2, "centre_eV": -4.36, "lower_mark_eV": -6.6, "upper_mark_eV": -2.5}, "Cr 3d": {"electrons_per_atom": 3.9, "centre_eV": -5.02, "lower_mark_eV": -6.9, "upper_mark_eV": -1.6}, "O 2p": {"electrons_per_atom": 4.9, "centre_eV": -4.5, "lower_mark_eV": -6.8, "upper_mark_eV": -2.1}}, "shares_within_0.3_eV_of_the_valence_band_top_percent": {"O 2p": 43, "Cr 3d": 40, "Cu 3d": 11, "the rest": 6}, "shares_within_0.3_eV_of_the_conduction_band_bottom_percent": {"Cu 3d": 47, "Cr 3d": 23, "O 2p": 22, "the rest": 8}, "shares_of_the_highest_filled_state_percent": {"O 2p": 47, "Cr 3d": 39, "Cu 3d": 9, "the rest": 5}, "shares_of_the_lowest_empty_state_percent": {"Cu 3d": 41, "Cr 3d": 31, "O 2p": 20, "the rest": 8}, "other_spins_edge_below_the_valence_band_top_eV": 1.14, "other_spins_edge_above_the_conduction_band_bottom_eV": 1.26, "top_and_bottom_have_opposite_spins": false}, "structure": {"cell": {"a": 5.109, "b": 5.332, "c": 6.427, "alpha": 71.22, "beta": 89.05, "gamma": 68.64}, "sites": [["Cu", "1a", 0, 0, 0], ["Cu", "2i", 0.2892, 0.2226, 0.3116], ["Cr", "2i", 0.3606, 0.3607, 0.7801], ["O", "2i", 0.1273, 0.6861, 0.6712], ["O", "2i", 0.2371, 0.2059, 0.0199], ["O", "2i", 0.3124, 0.6404, 0.1738], ["O", "2i", 0.3746, 0.1559, 0.6182]], "relaxed_in": "r²SCAN+U (U = 3 eV on Cu and 1 eV on Cr)", "starting_structure": "a calculated one from the Open Quantum Materials Database"}, "ground_state": {"method": "r²SCAN+U", "program": "our DFT code", "energy_above_hull_meV_per_atom": 57, "magnetic_order": "ferrimagnetic"}, "notes_on_the_results": {"notes": ["The remaining notes are on the crystal's structure and ground state.", "The electrons with a U may settle in several states, and this is the lowest that a search found in this cell."]}, "run_times": {"this_property": ["Our DFT code, r²SCAN+U single point with density of states (13 atoms, 384 k-points, 1,296-point k-mesh for the density of states, spin-polarised): 2.0 min on 16 vCPUs (AMD EPYC)."]}}